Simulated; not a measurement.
{"formula": "V4CP2", "space_group": "P-62m", "property": "a calculation that gave no result", "of": {"calculation": "magnetocrystalline anisotropy", "settings": {"functional": "r2SCAN", "self-consistent": false}}, "method": {"name": "magnetocrystalline anisotropy, for the crystal as relaxed in r²SCAN", "program": "dft"}, "caution": "The crystal's structure or ground state is in some doubt; see the notes after the results.", "structure": {"cell": {"a": 9.488, "c": 3.15}, "sites": [["V", "3f", 0.186, 0, 0], ["V", "3f", 0.4665, 0, 0], ["V", "6k", 0.2077, 0.7559, 0.5], ["C", "3g", 0.3304, 0, 0.5], ["P", "1b", 0, 0, 0.5], ["P", "2c", "1/3", "2/3", 0], ["P", "3f", 0.7175, 0, 0]], "relaxed_in": "r²SCAN", "starting_structure": "a calculated one from the Materials Project"}, "ground_state": {"method": "r²SCAN", "program": "dft", "energy_above_hull_meV_per_atom": 0, "magnetic_order": "ferromagnetic", "kind_of_order_is_decided_in_this_method": false}, "notes_on_the_results": {"notes": ["The anisotropy is not settled, since in r²SCAN the moments shrink to 0.08 μB or less, from 0.10 in the ground state.", "The remaining notes are on the crystal's structure and ground state.", "The magnetic order is undecided, since the lowest states are too close to rank with confidence. DFT often gives a metal weak moments that the real one lacks, so this one's may not be real."]}, "run_times": {"this_calculation": ["r²SCAN single point with force-theorem magnetic anisotropy (21 atoms, 192 k-points, spin-polarised): 83 s on 16 vCPUs (AMD EPYC)."]}}